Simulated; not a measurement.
{"formula": "BaCa2Y6O12", "space_group": "P-6", "property": "lattice thermal conductivity", "of": {"temperature_K": 600}, "method": {"name": "the phonons' Boltzmann equation with three-phonon, four-phonon and isotope scattering, and wave-like tunnelling between branches, on forces from r²SCAN", "program": "The DFT code, phono3py 4.13 and FourPhonon 1.3, with our own scripts for the force constants", "known_error": "In our test of r²SCAN near 300 K on 7 crystals with such strongly damped phonons, it was typically a factor of 1.4 from the measured value, and mostly too low."}, "notes": ["The crystal is taken as perfectly ordered, and any mixing of its elements on one kind of site, as in a solid solution, would usually lower the conductivity, and greatly if their masses differ widely.", "The conductivity is a mean over directions, for the perfect lattice as it is at 0 K, whether or not that survives to this temperature.", "The force constants were fitted to the forces in 68 randomly displaced supercells, with Born charges found by perturbation theory with r²SCAN.", "The strongest bonds set the cubic forces' share, which says little of a loosely held atom.", "The carriers' medians are weighted by the heat that each mode carries, and that of the free path needn't be the product of the other two. These medians follow whichever modes still carry the heat, so more scattering can raise them.", "Branches are counted from the lowest at each wavevector.", "The phonons' mesh has 325 wavevectors, and a listed mode's share of the heat is that of all its equivalent wavevectors together. The modes nearest Γ also stand for the longer waves that the mesh misses, so their shares, and those of the lowest frequencies, depend on the mesh.", "Tunnelling between branches is in the conductivity, and is left out of the shares of the heat and of the medians.", "Wavevectors q are in the reciprocal axes of the conventional cell.", "The remaining notes are on the crystal's structure and ground state.", "The gap in r²SCAN is typically 20 to 30% too narrow, by our tests."], "caution": "Some of these results are doubtful; see the notes after them.", "values": {"conductivity_W_per_m_K": 2.0, "conductivity_by_axis_W_per_m_K": {"a": 1.5, "b": 1.5, "c": 3.0}, "isotopically_pure_conductivity_W_per_m_K": 2.0, "conductivity_in_100_nm_grains_W_per_m_K": 1.8, "conductivity_by_axis_within_one_100_nm_grain_W_per_m_K": {"a": 1.3, "b": 1.3, "c": 2.8}, "frequency_below_which_heat_is_carried_in_100_nm_grains_cm-1": {"50%": 82, "90%": 234}, "percent_of_heat_by_the_lowest_three_branches_in_100_nm_grains": 37, "lattice_thermal_diffusivity_mm2_per_s": 0.74, "isochoric_heat_capacity_MJ_per_m3_K": 2.72, "heat_carriers": {"median_free_path_nm": 5.8, "median_speed_km_per_s": 2.9, "median_lifetime_ps": 2.0, "percent_of_heat_capacity_that_carries_half_the_heat": 1.0}, "frequency_below_which_heat_is_carried_cm-1": {"50%": 72, "90%": 221}, "percent_of_heat_by_frequency_cm-1": {"0 to 50": 37, "50 to 100": 24, "100 to 150": 17, "150 to 200": 10, "200 to 250": 5, "250 to 300": 2, "300 to 350": 1, "over 350": 4}, "percent_of_heat_by_branch": {"1": 14, "2": 21, "3": 6, "4": 15, "5": 3, "6": 3, "7 to 63": 37}, "modes_that_carry_the_most_heat": [{"branch": 4, "at": "q = (1/5, 0, 0)", "equivalent_wavevectors": 6, "frequency_cm-1": 47, "speed_km_per_s": 6.0, "lifetime_ps": 6.6, "percent_of_heat": 8.0}, {"branch": 2, "at": "q = (1/5, 0, 0)", "equivalent_wavevectors": 6, "frequency_cm-1": 27, "speed_km_per_s": 3.5, "lifetime_ps": 19, "percent_of_heat": 7.8}, {"branch": 2, "at": "q = (1/5, 0, 1/13)", "equivalent_wavevectors": 12, "frequency_cm-1": 41, "speed_km_per_s": 3.5, "lifetime_ps": 7.9, "percent_of_heat": 6.1}, {"branch": 4, "at": "q = (1/5, 0, 1/13)", "equivalent_wavevectors": 12, "frequency_cm-1": 72, "speed_km_per_s": 5.8, "lifetime_ps": 2.3, "percent_of_heat": 4.7}, {"branch": 1, "at": "q = (1/5, 0, 0)", "equivalent_wavevectors": 6, "frequency_cm-1": 24, "speed_km_per_s": 2.9, "lifetime_ps": 14, "percent_of_heat": 4.1}, {"branch": 1, "at": "q = (1/5, 0, 1/13)", "equivalent_wavevectors": 12, "frequency_cm-1": 36, "speed_km_per_s": 3.1, "lifetime_ps": 6.7, "percent_of_heat": 4.0}, {"branch": 1, "at": "q = (0, 0, 1/13)", "equivalent_wavevectors": 2, "frequency_cm-1": 24, "speed_km_per_s": 3.2, "lifetime_ps": 13, "percent_of_heat": 1.7}, {"branch": 2, "at": "q = (0, 0, 1/13)", "equivalent_wavevectors": 2, "frequency_cm-1": 24, "speed_km_per_s": 3.2, "lifetime_ps": 13, "percent_of_heat": 1.7}], "heat_capacity_weighted_anharmonic_linewidth_percent_of_frequency": 6.9, "cubic_forces_at_classical_thermal_displacements_percent_of_harmonic": 22, "four_phonon_percent_of_heat_carrying_phonons_scattering": 12, "tunnelling_percent_of_conductivity": 36}, "structure": {"cell": {"a": 10.207, "c": 3.379}, "sites": [["Ba", "1a", 0, 0, 0], ["Ca", "1c", "1/3", "2/3", 0], ["Ca", "1f", "2/3", "1/3", 0.5], ["Y", "3j", 0.0008, 0.3481, 0], ["Y", "3k", 0.3471, 0.3467, 0.5], ["O", "3j", 0.1125, 0.8051, 0], ["O", "3j", 0.5288, 0.3922, 0], ["O", "3k", 0.1315, 0.5261, 0.5], ["O", "3k", 0.2777, 0.0985, 0.5]], "relaxed_in": "r²SCAN", "starting_structure": "a calculated one from the Materials Project"}, "ground_state": {"method": "r²SCAN", "program": "dft", "energy_above_hull_meV_per_atom": 39, "magnetic_order": "none"}, "notes_on_the_results": {"notes": ["The conductivity would be 10% higher without four-phonon scattering, and 1% lower in the relaxation-time approximation.", "Our own correction for the longest sound waves, which phono3py's mesh samples poorly, gives 10% of the conductivity.", "The grains' walls are taken to scatter every phonon. The conductivity in grains includes 0.72 W/(m K) of tunnelling, which was calculated again with the walls' scattering added to the modes' widths. The values by axis within one grain include tunnelling.", "Tunnelling isn't calculated again for the mean values without four-phonon scattering and with one isotope of each element, but is held at 0.72 W/(m K).", "By the fitted force constants, the lowest optical mode at Γ is 44 cm⁻¹, moving the atoms mostly along c, with 84% of its kinetic energy on Ba and 11% on Y; and the lowest mode of the waves that double the cell, at M, is 40 cm⁻¹, moving the atoms mostly along c, with 96% of its kinetic energy on Ba. Under 40 cm⁻¹ the fit can be off by tens of cm⁻¹, and can hide a weak instability. A mode can be low because its atoms are heavy, so these shares needn't show which atom is held most loosely.", "At 600 K its phonons are strongly damped. Heat then also shifts their frequencies, which is left out, and can change the value by a third or more.", "A separate calculation of its harmonic spectrum, by frozen waves, found no imaginary mode at its own wavevectors."]}, "run_times": {"this_property": ["Drawing of randomly displaced supercells: 3 s on 4 vCPUs (AMD EPYC).", "r²SCAN single point, 36 runs: from 18 s (105 atoms, 2 k-points) to 1.8 min (105 atoms, 2×2×2 k-mesh) on 4 vCPUs, summing to 24 min.", "r²SCAN single point, 35 runs: from 7 s (84 atoms, 4 k-points) to 29 s (105 atoms, 2×2×2 k-mesh) on 16 vCPUs, summing to 7.0 min.", "r²SCAN single point (105 atoms, 4 k-points): 3 s on one H100 GPU.", "r²SCAN DFPT permittivity and Born charges with their ground state (21 atoms, 63 k-points, further k-points of its own for the field's response): 60 s on 4 vCPUs (Intel Xeon 6975P-C).", "phono3py and FourPhonon, phonon Boltzmann transport with three-phonon scattering and randomly sampled four-phonon processes, after a fit of force constants to given forces (21 atoms, 325 three-phonon q-points): 5.4 min on 16 vCPUs (AMD EPYC).", "Together these used 5.0 vCPU-hours and 3 s of an H100."]}}